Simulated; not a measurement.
{"formula": "TaNiRuIr", "space_group": "Pmmm", "property": "vacancy", "of": {"defect": "Ta vacancy", "charge": 0}, "method": {"name": "r²SCAN supercell, relaxed in a fixed cell", "program": "dft", "known_error": "In 25 pure metals the vacancy's energy was 0.3 eV from the measured one on average and up to 1.1 eV off; no alloy or metallic compound was checked, and of magnetic compounds only two oxides, whose O vacancies were 0.3 and 0.9 eV too high."}, "notes": ["It is in a supercell of 64 atoms that repeats every 10.6 Å.", "In the compound the chemical potential of Ta is at most its element's, and wherever it is lower, the vacancy costs less by as much.", "The values leave out spin–orbit coupling."], "structure": {"cell": {"a": 3.69, "b": 3.831, "c": 3.916}, "sites": [["Ta", "1a", 0, 0, 0], ["Ni", "1g", 0, 0.5, 0.5], ["Ru", "1f", 0.5, 0.5, 0], ["Ir", "1d", 0.5, 0, 0.5]], "relaxed_in": "r²SCAN", "starting_structure": "a calculated one from the Alexandria database"}, "values": {"formation_energy_with_its_atom_put_in_its_element_eV": 4.59, "the_same_with_no_atom_moved_eV": 4.78, "element_as": "bcc Ta (space group Im-3m)", "change_of_net_moment_muB": 0.0}, "ground_state": {"method": "r²SCAN", "program": "dft", "energy_above_hull_meV_per_atom": 7, "magnetic_order": "none"}, "notes_on_the_results": {"notes": ["Relaxing moves the nearest atoms: 4 Ru by 0.09 Å inwards; 4 Ir by 0.04 Å inwards; 4 Ni by under 0.01 Å.", "A learned potential (PET-OMat) gave DFT its first guess, and found no other low minimum by pushing the atoms around this vacancy."]}, "run_times": {"this_property": ["The learned potential PET-OMat, relaxations of a supercell with a vacancy (63 atoms, 1 defect position): 25 s on 16 vCPUs (Intel Xeon).", "r²SCAN relaxation in a fixed cell, 2 runs (16 k-points): 25 s (64 atoms, 4 steps) and 27 s (63 atoms, 5 steps) on 16 vCPUs.", "r²SCAN single point, 4 runs (63 atoms): from 24 s (16 k-points) to 2.0 min (192 k-points) on 16 vCPUs (AMD EPYC), summing to 3.9 min.", "r²SCAN single point, 2 runs (4 atoms): 4 s (256 k-points) and 14 s (3,072 k-points) on 4 vCPUs (AMD EPYC).", "Together these used 85 vCPU-minutes.", "Its runs, timed or not, include those on the perfect crystal, but not any shared ones behind its element's energy."]}}